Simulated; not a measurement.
{"formula": "Cs3KNa2As2", "space_group": "P3m1", "property": "refractive index and optical absorption", "method": {"name": "r²SCAN+rVV10 by independent particles, moved to HSE06's gap, without excitons, local fields, phonons or spin–orbit coupling", "program": "dft", "known_error": "In our tests on 54 crystals with direct gaps over 1.2 eV, it missed the refractive index measured below the gap by 3% on average, while Abbe numbers were about a quarter too high, and absorption near the edge was often only half the measured."}, "caution": "The crystal's structure or ground state is in some doubt; see the notes after the results.", "values": {"refractive_index_at_long_wavelengths": 2.62, "electronic_permittivity": 6.88, "refractive_index_at_589_nm": 3.16, "refractive_index_at_589_nm_by_polarisation": {"across c": 3.19, "along c": 3.16}, "birefringence_at_long_wavelengths": 0.068, "birefringence_at_589_nm": 0.033, "abbe_number": null, "onset_of_direct_absorption_at_1_per_μm_eV": 1.17, "onset_above_band_gap_eV": 0.3, "onset_of_direct_absorption_at_10_per_μm_eV": 1.86, "direct_absorption_at_589_nm_per_μm": 29, "efficiency_of_an_ideal_solar_cell_0.5_μm_thick_by_direct_absorption_percent": 22.0}, "structure": {"cell": {"a": 5.389, "c": 11.906}, "sites": [["Cs", "1a", 0, 0, 0], ["Cs", "1a", 0, 0, 0.3254], ["Cs", "1b", "1/3", "2/3", 0.5134], ["K", "1b", "1/3", "2/3", 0.8265], ["Na", "1c", "2/3", "1/3", 0.1601], ["Na", "1c", "2/3", "1/3", 0.6862], ["As", "1a", 0, 0, 0.6826], ["As", "1b", "1/3", "2/3", 0.1621]], "relaxed_in": "r²SCAN+rVV10", "starting_structure": "a calculated one from the Open Quantum Materials Database"}, "ground_state": {"method": "r²SCAN+rVV10", "program": "dft", "energy_above_hull_meV_per_atom": 12, "magnetic_order": "none"}, "notes_on_the_results": {"notes": ["Every transition is moved up by 0.23 eV, which makes the least direct gap 0.91 eV, as in HSE06. The band gap in HSE06 is 0.87 eV, and without phonons nothing is absorbed between the two.", "The transition across r²SCAN+rVV10's least direct gap, at Γ, is forbidden or nearly so: its Kane energy 2|p|²/m is under 0.01 eV. The first transition at that point whose mean Kane energy is 1 eV or more lies 0.23 eV higher.", "Some polarisation reaches 1 per μm at 1.15 eV, and at 1.32 eV all of them do, a spread of 0.17 eV. By axis, it is first reached at 1.15 eV across c and 1.32 eV along c.", "Up to 8 eV, the mean ε₂, smoothed by 0.1 eV, has peaks of 8.8 at 2.2 eV, 8.5 at 4.1 eV and 2.0 at 7.2 eV.", "Light of 589 nm lies above the direct gap, so the index there is the real part of a complex one, which we haven't tested and which can change fast with the wavelength. The mean index doesn't rise from 656 nm to 486, where it is 3.81 and 1.62, so it has no Abbe number.", "Sunlight (AM1.5G) offers 52.1 mA/cm² above the band gap of 0.87 eV, of which a film 500 nm thick on a mirror, with no reflection at its front, absorbs 41.3. With only the radiative loss of a perfect absorber with that gap, a film's efficiency would be 22.0%.", "The onsets share the error of HSE06's gap. In our tests on 27 semiconductors to which it gave under 1 eV, HSE06 missed the measured gap by 0.2 eV on average.", "The remaining notes are on the crystal's structure and ground state.", "At its size, the gap in r²SCAN+rVV10 is typically 20 to 40% too narrow, by our tests, and can be under half the real one."]}, "run_times": {"this_property": ["HSE06 single point with band energies (8 atoms, 75 k-points, bands at 6 k-points): 91 s on 16 vCPUs (Intel Xeon).", "r²SCAN+rVV10 single point with independent-particle optics (8 atoms, 144 k-points, 93 bands, k·p interpolation between the k-points): 61 s on 4 vCPUs (Intel Xeon).", "r²SCAN+rVV10 single point with independent-particle optics (8 atoms, 144 k-points, 1 k-point for the optics, 15 empty bands): 39 s on 4 vCPUs (Intel Xeon).", "Together these used 31 vCPU-minutes."]}}